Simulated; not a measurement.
{"formula": "GdTlPo2", "space_group": "R-3m", "property": "magnetic ground state among collinear orders", "method": {"name": "r²SCAN+rVV10", "program": "dft", "known_error": "On compounds whose moments are Gd's in our tests, it told rightly whether a magnet has a net moment or is an antiferromagnet in 74 of 88, and gave a net moment to 14 of the 68 antiferromagnets."}, "notes": ["The moments are spins alone, and a site's is that within a sphere whose radius is about 0.4 of its atom's shortest bond.", "The values with spin–orbit coupling rest on a further run, with no atom moved and the spins started along c. All the others leave it out.", "Nearly all the compounds of Po from which the hull is built are copies of like elements' compounds, so a missing competing phase is likelier than usual.", "The ground state's two gaps alone don't show whether spin–orbit coupling has inverted the bands.", "Without spin–orbit coupling, the gap in r²SCAN+rVV10 of a compound of Pb, Bi or Po can be far wider than the real one, as it is in PbTe and Bi₂Te₃.", "With spin–orbit coupling a gap in r²SCAN+rVV10 is usually too narrow, unless the bands are inverted, so it needn't be nearer the real one than the gap without.", "The nearest spins form triangles, whose three spins can't all be opposed. So a non-collinear order, which this search leaves out, may be lower."], "caution": "Some of these results are doubtful; see the notes after them.", "structure": {"cell": {"a": 4.54, "c": 24.64}, "sites": [["Gd", "3a", 0, 0, 0], ["Tl", "3b", 0, 0, 0.5], ["Po", "6c", 0, 0, 0.2592]], "relaxed_in": "r²SCAN+rVV10", "starting_structure": "a guess, made by putting other elements into another crystal's structure, with its cell estimated from like compounds, by learned potentials and a fit to DFT's volumes"}, "values": {"magnetic_order": "antiferromagnetic", "kind_of_order_is_decided_in_this_method": true, "net_moment_μB_per_formula_unit": 0.0, "site_moments_μB": {"Gd": [7.06, -7.06]}, "with_spin_orbit": {"sizes_of_spin_moments_μB": {"Gd": 7.02}}, "without_it_on_the_same_k_points": {"sizes_of_spin_moments_μB": {"Gd": 7.05}}, "list_of_orders": [{"order": "the ground state's order (spins opposed in 2/3 of the Gd–Gd pairs at 4.54 Å and 1/3 at 8.62 Å)", "energy_meV_per_magnetic_atom": -4.0}, {"order": "spins opposed in 2/3 of the Gd–Gd pairs at 4.54 Å and 2/3 at 8.62 Å", "energy_meV_per_magnetic_atom": -2.6}, {"order": "spins opposed in none of the Gd–Gd pairs at 4.54 Å and all at 8.62 Å", "energy_meV_per_magnetic_atom": -2.1}, {"order": "parallel spins", "energy_meV_per_magnetic_atom": 0}]}, "ground_state": {"method": "r²SCAN+rVV10", "program": "dft", "energy_above_hull_meV_per_atom": 0}, "notes_on_the_results": {"notes": ["By their coarse meshes of k-points, the list's energies can be several meV off.", "Spins are opposed in 2/3 of the Gd–Gd pairs at 4.54 Å. The spins form alternating (101) layers, 3.9 Å apart.", "This is the lowest state found from four collinear starts. The list's distances and energies, per Gd, are from rougher runs with fewer k-points, on the structure relaxed from parallel spins. With the two compared states relaxed and with the full k-points, this state lies 3.6 meV per Gd below parallel spins."]}}